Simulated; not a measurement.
{"formula": "Ti2InC", "space_group": "R-3m", "property": "orbital make-up of the electronic states", "method": {"name": "r²SCAN, with Löwdin's projections of the states", "program": "our DFT code", "known_error": "In our tests on 61 crystals, our DFT code and VASP agreed within 0.05 eV on a centre and 1 point on a share nine times in ten, but another choice of orbitals often changes a share by 10 to 60% of itself, and typically moves a centre by 0.1 eV, or by 0.3 for an early metal's d and 0.7 for a metal's p."}, "notes": ["Our DFT code projects the states on free atoms' orbitals, made orthogonal by Löwdin's method, and our own script averages over energy, so counts and shares are approximate.", "A shell's centre is the mean energy of the middle 80% of its filled states, over all its element's atoms, and its marks are the means around their 10% and 90% points. Its count includes its share of the bonds, so a formally empty shell has one too.", "Energies are from the Fermi level, and states are counted down to −17 eV. A shell may have gaps between its marks, so its centre is a mean and needn't be a level. Weight in a distant band can pull a mark far out, and the centre too.", "Densities of states are of both spins, and are converged to about 5%, except beside narrow peaks and in dips. Those at the Fermi level are averaged over about 0.1 eV, so beside a steep edge they take in its tail.", "The rest of the states lies in shells that aren't named, such as most elements' outer s, or in no orbital, as between the atoms. Most metals' empty p shells aren't projected on, so their neighbours' counts and shares take in part of that weight.", "These states are calculated without spin–orbit coupling, which would split In 5p."], "caution": "The crystal's structure or ground state is in some doubt; see the notes after the results.", "structure": {"cell": {"a": 3.132, "c": 21.228}, "sites": [["Ti", "6c", 0, 0, 0.2189], ["In", "3a", 0, 0, 0], ["C", "3b", 0, 0, 0.5]], "relaxed_in": "r²SCAN", "starting_structure": "a calculated one from the Alexandria database"}, "values": {"filled_shells": {"Ti 3d": {"electrons_per_atom": 2.8, "centre_eV": -2.33, "lower_mark_eV": null, "upper_mark_eV": -0.5}, "In 5s": {"electrons_per_atom": 1.2, "centre_eV": -5.58, "lower_mark_eV": -8.7, "upper_mark_eV": -2.2}, "In 5p": {"electrons_per_atom": 2.4, "centre_eV": -2.91, "lower_mark_eV": null, "upper_mark_eV": -0.8}, "C 2p": {"electrons_per_atom": 3.4, "centre_eV": -3.59, "lower_mark_eV": -4.9, "upper_mark_eV": -2.6}}, "states_at_the_fermi_level_per_eV_per_atom": 0.32, "mean_states_per_eV_per_atom_in_ranges_from_the_fermi_level": {"−1.5 to 0 eV": 0.57, "−0.3 to 0 eV": 0.34, "0 to 0.3 eV": 0.3, "0 to 1.5 eV": 0.69}, "shares_at_the_fermi_level_percent": {"Ti 3d": 80, "In 5p": 11, "C 2p": 2, "In 5s": 2, "the rest": 4}, "states_at_the_fermi_level_per_eV_per_atom_of_its_element": {"Ti 3d": 0.52, "In 5s": 0.026, "In 5p": 0.15, "C 2p": 0.031}}, "ground_state": {"method": "r²SCAN", "program": "our DFT code", "energy_above_hull_meV_per_atom": 29, "magnetic_order": "none"}, "notes_on_the_results": {"notes": ["Part of Ti 3d lies far down, among the s bands, which pull its lower mark down to −6.4 eV, so that isn't given as a value.", "Part of In 5p lies far down, among the s bands, which pull its lower mark down to −7.2 eV, so that isn't given as a value.", "Within 1.5 eV of the Fermi level the density of states, per eV and atom and averaged over about 0.1 eV, is highest (1.25) at the upper end of that range. Within 1.5 eV of the Fermi level it is lowest (0.30) at +0.15 eV.", "The remaining notes are on the crystal's structure and ground state.", "The crystal lies 29 meV per atom above another structure of this formula, one from the Materials Project in space group P6_3/mmc."]}, "run_times": {"this_property": ["Our DFT code, r²SCAN single point with density of states (4 atoms, 13×13×13 k-mesh, 24×24×24 k-mesh for the density of states): 19 s on 16 vCPUs (Intel Xeon)."]}}